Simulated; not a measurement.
{"formula": "Sr3PtAg", "space_group": "Cmmm", "property": "electric field gradients and quadrupole couplings", "method": {"name": "r²SCAN", "program": "dft", "known_error": "These runs use's own PAW data, which differ from the ground state's."}, "notes": ["The gradients are for atoms at rest. Vzz is the tensor's principal value of largest size. A coupling is the size of eQVzz/h, for the isotope's tabulated quadrupole moment Q (Stone, IAEA, INDC(NDS)-0833, 2021). A site's number counts its element's sites in the structure's order.", "Spin–orbit coupling is left out, which can move the gradients at and beside Pt. In our tests it moved some heavy elements' by next to nothing, and Bi's in Bi₂Se₃ by over half.", "We haven't compared a gradient at Pt with measurement, so the known error doesn't cover it."], "caution": "Some of these results are doubtful; see the notes after them.", "values": {"sites": {"Sr1": {"Vzz_1e21_V_per_m2": -2.1, "asymmetry": 0.54, "isotope": "87Sr", "quadrupole_coupling_size_MHz": 15.5, "highest_NQR_line_MHz": 2.52}, "Sr2": {"Vzz_1e21_V_per_m2": 3.62, "asymmetry": 0.33, "isotope": "87Sr", "quadrupole_coupling_size_MHz": 26.7, "highest_NQR_line_MHz": 4.41}, "Pt": {"Vzz_1e21_V_per_m2": 8.22, "asymmetry": 0.68, "Vzz_axis": "at 55° to its shortest bond (to Sr)"}, "Ag1": {"Vzz_1e21_V_per_m2": -1.97, "asymmetry": 0.98}, "Ag2": {"Vzz_1e21_V_per_m2": -7.0, "asymmetry": 0.47}}}, "structure": {"cell": {"a": 10.762, "b": 15.184, "c": 4.353}, "sites": [["Sr", "4i", 0, 0.3386, 0], ["Sr", "8q", 0.1859, 0.1257, 0.5], ["Pt", "4e", 0.25, 0.25, 0], ["Ag", "2a", 0, 0, 0], ["Ag", "2c", 0.5, 0, 0.5]], "relaxed_in": "r²SCAN", "starting_structure": "a calculated one from the Alexandria database"}, "ground_state": {"method": "r²SCAN", "program": "dft", "energy_above_hull_meV_per_atom": 96, "magnetic_order": "none"}, "notes_on_the_results": {"notes": ["By Löwdin's projections in the DFT code, Pt's d orbitals hold 9.22 electrons, and dxy + dx²−y² − (dxz + dyz)/2 − dz² is 0.00, with z along the axis of Vzz. These counts move charge from anions to cations, so they compare only between sites with like neighbours, and to about 0.03 electron. A positive imbalance makes Vzz more positive, but uneven p orbitals, which aren't counted, often outweigh it.", "The gradient at Pt is what is left of large parts that cancel.", "At Sr1, Sr2, Ag1 and Ag2, a coarser mesh of k-points may change the gradient by up to a quarter, or by 0.04 × 10²¹ V/m² where it is small.", "Where the asymmetry is near 1, Vzz's sign and axis say little."]}, "run_times": {"this_property": ["r²SCAN single point with electric field gradients (10 atoms, 1,152 k-points): 3.8 min on 4 vCPUs (Intel Xeon).", "r²SCAN single point with electric field gradients on a coarser k-mesh as a check (10 atoms, 528 k-points): 98 s on 4 vCPUs (Intel Xeon).", "r²SCAN single point (10 atoms, 288 k-points): 64 s on 4 vCPUs (Intel Xeon).", "Together these used 26 vCPU-minutes."]}}